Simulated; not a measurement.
{"formula": "Ba3SnO", "space_group": "Imma", "property": "electric field gradients and quadrupole couplings", "method": {"name": "r²SCAN+rVV10", "program": "dft", "known_error": "In our tests on 74 crystals, 83 quadrupole couplings of various elements lay typically 10% from the measured ones, and within 25% four times in five, though small ones can be far off."}, "notes": ["The gradients are for atoms at rest. Vzz is the tensor's principal value of largest size. A coupling is the size of eQVzz/h, for the isotope's tabulated quadrupole moment Q (Stone, IAEA, INDC(NDS)-0833, 2021). A site's number counts its element's sites in the structure's order.", "Spin–orbit coupling is left out, which can move the gradients at and beside Sn. In our tests it moved some heavy elements' by next to nothing, and Bi's in Bi₂Se₃ by over half."], "caution": "Some of these results are doubtful; see the notes after them.", "structure": {"cell": {"a": 7.686, "b": 10.868, "c": 7.695}, "sites": [["Ba", "4e", 0, 0.25, 0.0211], ["Ba", "8g", 0.25, 0.5106, 0.25], ["Sn", "4e", 0, 0.25, 0.5002], ["O", "4a", 0, 0, 0]], "relaxed_in": "r²SCAN+rVV10", "starting_structure": "a guess, made by putting other elements into another crystal's structure, and relaxing or resizing it with learned potentials"}, "values": {"sites": {"Ba1": {"Vzz_1e21_V_per_m2": -11.7, "asymmetry": 0.02, "isotope": "137Ba", "quadrupole_coupling_size_MHz": 66.6, "highest_NQR_line_MHz": 33.3}, "Ba2": {"Vzz_1e21_V_per_m2": -11.7, "asymmetry": 0.0, "isotope": "137Ba", "quadrupole_coupling_size_MHz": 67.0, "highest_NQR_line_MHz": 33.5}, "Sn": {"Vzz_1e21_V_per_m2": -0.12, "asymmetry": 0.76}, "O": {"Vzz_1e21_V_per_m2": -0.02}}}, "ground_state": {"method": "r²SCAN+rVV10", "program": "dft", "energy_above_hull_meV_per_atom": 0, "magnetic_order": "none"}, "notes_on_the_results": {"notes": ["By Löwdin's projections, O's p orbital along the axis of Vzz holds 1.66 electrons, and the two across it 1.66 each on average. These counts move charge from anions to cations, so they compare only between sites with like neighbours, and to about 0.03 electron. In our tests an imbalance of under 0.2 electron followed the gradient poorly.", "At Ba1, Ba2 and Sn, a coarser mesh of k-points may change the gradient by up to a quarter, or by 0.04 × 10²¹ V/m² where it is small.", "At O the asymmetry comes out as 0.76, with Vzz at 45° to its shortest bond (to Ba), and 17O's coupling and highest NQR line as 0.012 and 0.003 MHz. Only Vzz is given as a value, and it shows only that the gradient is near zero, since in a metal so small a one may be mostly the k-mesh's noise.", "The remaining notes are on the crystal's structure and ground state.", "The crystal's relaxation began in space group Pnma with 20 atoms in the primitive cell, and ended within 0.03 Å of the higher symmetry of space group Imma.", "The ground state's bands, in r²SCAN+rVV10, touch or overlap only slightly, and that functional can close a real gap."]}, "run_times": {"this_property": ["r²SCAN+rVV10 single point with electric field gradients, 2 runs (10 atoms): 15 s (576 k-points) and 25 s (11×11×11 k-mesh) on 16 vCPUs (AMD EPYC).", "r²SCAN+rVV10 single point (10 atoms, 300 k-points): 14 s on 16 vCPUs (AMD EPYC).", "Together these used 14 vCPU-minutes."]}}